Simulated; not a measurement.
{"formula": "Cs2TiOF4", "space_group": "Cmcm", "property": "orbital make-up of the electronic states", "method": {"name": "r²SCAN, with Löwdin's projections of the states", "program": "our DFT code", "known_error": "In our tests on 61 crystals, our DFT code and VASP agreed within 0.05 eV on a centre and 1 point on a share nine times in ten, but another choice of orbitals often changes a share by 10 to 60% of itself, and typically moves a centre by 0.1 eV, or by 0.3 for an early metal's d and 0.7 for a metal's p."}, "notes": ["Our DFT code projects the states on free atoms' orbitals, made orthogonal by Löwdin's method, and our own script averages over energy, so counts and shares are approximate.", "A shell's centre is the mean energy of the middle 80% of its filled states, over all its element's atoms, and its marks are the means around their 10% and 90% points. Its count includes its share of the bonds, so a formally empty shell has one too.", "What a shell has below the lowest energy that is counted, as in the 2s bands of N, O and F, is left out, so its count can be short.", "Energies are from the valence-band top, and states are counted down to −12 eV, or −17 for Cs 5p. A shell may have gaps between its marks, so its centre is a mean and needn't be a level. Weight in a distant band can pull a mark far out, and the centre too.", "The shares of the highest filled and the lowest empty state are means over any states that are degenerate with them. Those within 0.3 eV can differ, since a flatter band nearby can outweigh that state.", "The rest of the states lies in shells that aren't named, such as most elements' outer s, or in no orbital, as between the atoms. Most metals' empty p shells aren't projected on, so their neighbours' counts and shares take in part of that weight.", "The empty d shell of Cs isn't projected on, so the other atoms' shares take in part of that weight.", "These states are calculated without spin–orbit coupling, which would split Cs 5p.", "The remaining notes are on the crystal's structure and ground state.", "In a wide-gap oxide of Ti, V, Nb, Ta, Mo or W, the gap in r²SCAN is typically 0 to 15% below the measured edge of absorption, by our tests."], "structure": {"cell": {"a": 6.348, "b": 15.018, "c": 7.025}, "sites": [["Cs", "4c", 0, 0.0482, 0.25], ["Cs", "4c", 0, 0.7377, 0.25], ["Ti", "4c", 0, 0.3648, 0.25], ["O", "4c", 0, 0.2537, 0.25], ["F", "16h", 0.2084, 0.3944, 0.0648]], "relaxed_in": "r²SCAN", "starting_structure": "a calculated one from the Open Quantum Materials Database"}, "values": {"filled_shells": {"Cs 5p": {"electrons_per_atom": 5.9, "centre_eV": -5.36, "lower_mark_eV": -5.7, "upper_mark_eV": -4.2}, "Ti 3d": {"electrons_per_atom": 2.0, "centre_eV": -2.14, "lower_mark_eV": -3.5, "upper_mark_eV": -0.2}, "O 2p": {"electrons_per_atom": 4.8, "centre_eV": -0.41, "lower_mark_eV": -1.4, "upper_mark_eV": -0.1}, "F 2p": {"electrons_per_atom": 5.7, "centre_eV": -2.22, "lower_mark_eV": -3.3, "upper_mark_eV": -1.3}}, "shares_within_0.3_eV_of_the_valence_band_top_percent": {"O 2p": 73, "F 2p": 16, "Ti 3d": 9, "the rest": 3}, "shares_within_0.3_eV_of_the_conduction_band_bottom_percent": {"Ti 3d": 85, "F 2p": 12, "the rest": 3}, "shares_of_the_highest_filled_state_percent": {"O 2p": 73, "F 2p": 14, "Ti 3d": 9, "the rest": 4}, "shares_of_the_lowest_empty_state_percent": {"Ti 3d": 83, "F 2p": 12, "the rest": 6}}, "ground_state": {"method": "r²SCAN", "program": "our DFT code", "energy_above_hull_meV_per_atom": 18, "magnetic_order": "none"}, "notes_on_the_results": {"notes": ["The highest energy at which Cs 5p holds most of the states is −4.76 eV, and the next band begins 1.35 eV above that."]}, "run_times": {"this_property": ["Our DFT code, r²SCAN single point with density of states (16 atoms, 100 k-points, 800-point k-mesh for the density of states): 39 s on 16 vCPUs (Intel Xeon)."]}}